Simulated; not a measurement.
{"formula": "Zr3Pd4Bi4", "space_group": "I-42m", "property": "Seebeck coefficient against doping and temperature", "of": {"carriers": "electrons"}, "method": {"name": "Boltzmann equation at a constant relaxation time, on r²SCAN's bands with spin–orbit coupling", "program": "The DFT code and BoltzTraP2 26.3.1", "known_error": "In our tests on 18 doped crystals with gaps under 1 eV in r²SCAN, it missed 76 measured coefficients by 24 μV/K in the median, and nine in ten by under 100."}, "notes": ["BoltzTraP2 interpolated the bands from 221 k-points that symmetry leaves distinct, and misses further points near the edges by about 3 meV.", "In an intermetallic compound of a transition metal, HSE06 can make the gap far too wide.", "The undoped values hang on the gap, and the coefficient above all on the assumption that electrons and holes have the same relaxation time. At 300 K they hold only for a perfect crystal, since a real one's defects can outnumber so few carriers.", "Each mass is that of one parabolic band with as many electrons and the same conductivity or Seebeck coefficient. Those are of the electrons alone, and count the undoped crystal's own among them.", "The values without an axis are for grains of all orientations side by side.", "While one sign of carrier conducts, the coefficient depends on how the relaxation time changes with energy, and not on its length. The second set of values has scattering in proportion to the density of states, which in doped crystals missed measurements by more, nearly always falling short, and sometimes had the wrong sign.", "Doping only moves the Fermi level in the static crystal's bands, which is crude at 10²¹ per cm³. Phonon drag and polarons are left out, and whether the crystal can be so doped or so heated isn't calculated.", "The remaining notes are on the crystal's structure and ground state.", "Without spin–orbit coupling, the gap in r²SCAN of a compound of Pb, Bi or Po can be far wider than the real one, as it is in PbTe and Bi₂Te₃."], "caution": "Some of these results are doubtful; see the notes after them.", "values": {"net_doping_per_cm3": [1e+18, 1e+19, 1e+20, 1e+21], "seebeck_coefficient_microvolt_per_K": {"300 K": [-368, -180, -80, -58], "600 K": [-288, -310, -182, -102], "900 K": [-125, -243, -258, -134]}, "seebeck_coefficient_with_scattering_by_density_of_states_microvolt_per_K": {"300 K": [-313, -127, 14, -26], "600 K": [-342, -206, -41, -29], "900 K": [-228, -221, -102, -32]}, "seebeck_coefficient_by_axis_microvolt_per_K": {"a": {"300 K": [-365, -176, -62, -59], "600 K": [-255, -288, -158, -104], "900 K": [-80, -204, -239, -139]}, "c": {"300 K": [-386, -207, -137, -57], "600 K": [-435, -392, -244, -99], "900 K": [-267, -350, -298, -125]}}, "conductivity_over_relaxation_time_1e18_per_ohm_m_s": {"300 K": [0.077, 0.74, 5.1, 37], "600 K": [0.11, 0.58, 4.6, 36], "900 K": [0.65, 0.82, 4.1, 33]}, "conductivity_over_relaxation_time_by_axis_1e18_per_ohm_m_s": {"a": {"300 K": [0.1, 0.96, 5.8, 32], "600 K": [0.13, 0.69, 5.0, 32], "900 K": [0.74, 0.9, 4.2, 30]}, "c": {"300 K": [0.031, 0.31, 3.6, 48], "600 K": [0.059, 0.36, 4.0, 44], "900 K": [0.48, 0.66, 4.0, 38]}}, "undoped_seebeck_coefficient_microvolt_per_K": {"300 K": -217, "600 K": -114, "900 K": -107}, "undoped_seebeck_coefficient_with_scattering_by_density_of_states_microvolt_per_K": {"300 K": -685, "600 K": -347, "900 K": -227}, "undoped_seebeck_coefficient_by_axis_microvolt_per_K": {"a": {"300 K": -178, "600 K": -74, "900 K": -61}, "c": {"300 K": -554, "600 K": -314, "900 K": -252}}, "undoped_conductivity_over_relaxation_time_1e18_per_ohm_m_s": {"300 K": 0.00044, "600 K": 0.081, "900 K": 0.64}, "undoped_conductivity_over_relaxation_time_by_axis_1e18_per_ohm_m_s": {"a": {"300 K": 0.00058, "600 K": 0.1, "900 K": 0.73}, "c": {"300 K": 0.00014, "600 K": 0.04, "900 K": 0.46}}, "undoped_carriers_of_each_sign_per_cm3": {"300 K": 3700000000000000.0, "600 K": 9.1e+17, "900 K": 9.3e+18}, "fermi_level_above_the_conduction_band_bottom_eV": {"300 K": [-0.05, 0.03, 0.16, 0.35], "600 K": [-0.14, -0.04, 0.11, 0.33], "900 K": [-0.15, -0.11, 0.05, 0.3]}, "conductivity_mass_in_electron_masses": {"300 K": [0.37, 0.38, 0.55, 0.75], "600 K": [0.48, 0.49, 0.61, 0.79], "900 K": [0.63, 0.63, 0.69, 0.86]}, "seebeck_mass_in_electron_masses": {"300 K": [0.37, 0.37, 0.6, 2.0], "600 K": [0.55, 0.58, 0.89, 1.8], "900 K": [0.95, 0.97, 1.2, 1.7]}, "highest_power_factor_over_relaxation_time_1e10_W_per_m_K2_s": {"300 K": 13, "600 K": 37, "900 K": 59}, "doping_at_that_power_factor_per_cm3": {"300 K": 8e+20, "600 K": 9e+20, "900 K": 1e+21}, "seebeck_coefficient_at_that_power_factor_microvolt_per_K": {"300 K": -66, "600 K": -108, "900 K": -136}, "with_a_coefficient_of_at_least_100_microvolt_per_K": {"highest_power_factor_over_relaxation_time_1e10_W_per_m_K2_s": {"300 K": 2.5}, "doping_at_that_power_factor_per_cm3": {"300 K": 2e+19}, "seebeck_coefficient_at_that_power_factor_microvolt_per_K": {"300 K": -143}}, "gap_of_these_bands_eV": 0.44}, "structure": {"cell": {"a": 6.483, "c": 12.716}, "sites": [["Zr", "2a", 0, 0, 0], ["Zr", "4d", 0, 0.5, 0.25], ["Pd", "8i", 0.234, 0.234, 0.1298], ["Bi", "4c", 0, 0.5, 0], ["Bi", "4e", 0, 0, 0.2675]], "relaxed_in": "r²SCAN", "starting_structure": "a calculated one from the Open Quantum Materials Database"}, "ground_state": {"method": "r²SCAN", "program": "dft", "energy_above_hull_meV_per_atom": 0, "magnetic_order": "none"}, "notes_on_the_results": {"notes": ["The undoped crystal's own electrons and holes change the coefficient by 10 μV/K or more up to 10¹⁸ per cm³ at 600 K and up to 10¹⁹ at 900 K, and the second set's often at heavier doping and lower temperature too. Those values hang on the gap, and on giving electrons and holes the same relaxation time. HSE06 gives these bands a gap of 0.54 eV.", "The bands have a gap of 0.44 eV, against a gap of 0.46 eV without spin–orbit coupling.", "Within 0.3 eV of their bottom, the conduction bands have minima at the zone-boundary point k = (0, 0, 1) (one valley), at the zone-boundary point k = (0, 0, 1) (one valley, 0.19 eV higher) and at a point near k = (0.06, 0, 1) (one valley, in one spin–orbit branch, 0.27 eV higher). Here k is in the reciprocal axes of the conventional cell. Valleys with a barrier of under 15 meV between them count as one. Where the coupling parts the spins, a valley that is named for a point may lie beside it.", "The highest power factor is sought among the dopings of 10¹⁷ to 10²¹ per cm³ that give the coefficient the carriers' own sign, and leave the Fermi level within 0.5 eV of the gap. At 300 K its coefficient is under 100 μV/K in size, so the carriers' own conduction of heat would leave a poor thermoelectric."]}, "run_times": {"this_property": ["r²SCAN+SOC single point with band energies, 4 runs (11 atoms, 75 k-points): from 16 s (bands at 7 k-points) to 78 s (bands at 116 k-points) on 16 vCPUs (AMD EPYC), summing to 3.0 min.", "BoltzTraP2, band interpolation and Boltzmann transport (11 atoms, 22 bands, 221 irreducible k-points): 19 s on 4 vCPUs (AMD EPYC).", "BoltzTraP2, band interpolation and search for valleys (11 atoms, 22 bands, 221 irreducible k-points): 15 s on 4 vCPUs (AMD EPYC).", "Together these used 51 vCPU-minutes."]}}